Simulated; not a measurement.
{"material": "amorphous Ho₀.₇Mg₀.₃O₁.₃₅ on Si₃Ge", "family": "amorphous insulators on silicon, germanium and other cubic channels", "design": {"channel": "Si3Ge", "host": "Ho", "guest": "Mg", "share": 0.3, "nitrogen": 0}, "what": "one periodic stack of amorphous Ho₀.₇Mg₀.₃O₁.₃₅ and Si₃Ge(001), with two interfaces", "formula": "Ho36Mg15Ge24O85Si64", "method": "A stack is periodic, with two abrupt interfaces on Si₃Ge(001), and has no native oxide, interlayer, hydrogen or fixed charge. The insulator has just enough extra anions to take the electrons of the faces' cut bonds. The channel is an unstrained, ordered cell of eight atoms, and not a random alloy. The insulator was melted and quenched between the faces by the learned potential PET-MAD, with every mass set to 25 u, under restraints that keep the channel whole, its back bonds free of anions, the anions apart and the film unpolarised. Then r²SCAN relaxed it for up to about eight steps at one k-point, with the channel's inner planes held, and lined up the two sides by the potentials at their atoms. The insulator's edges are medians over 6 cells of the glass alone, which PET-MAD quenched and r²SCAN relaxed. They are from PBE0 with 1/ε∞ of exact exchange, in one snapshot of PET-MAD's zero-point and 300 K vibrations. The channel's edges are HSE06's at r²SCAN's lattice, with the valence edge raised as spin–orbit coupling raises r²SCAN's. The code is our DFT code, but for the channel's lattice and spin–orbit shift and the glass's ε∞, which are VASP's.", "check_against_measurements": {"summary": "This method failed its check, against internal photoemission from one group on 12 channels and photoemission from seven groups on silicon. Between channels, a change in the insulator's conduction edge over the channel's valence edge was 0.68 eV off (root mean square), where 0.5 was allowed and predicting no change gives 0.70. A change of insulator was 0.69 eV off for electrons, against 0.64, and 0.87 for holes, against 0.92. Without silica, both were about twice as far off as predicting no change. Against internal photoemission, the conduction edges of insulators other than silica lay 0.5 eV too low on silicon, on average, and 0.5 eV too high on germanium. Barriers for holes were 0.7 eV too high on average, and Al₂O₃'s and HfO₂'s on silicon 0.9 to 2.3 eV too high. Nine of the alloy channels weren't compared, SiGe among them. The channel's gap, which the barrier for electrons subtracts, is unchecked, as are the density, the permittivity and the bonds.", "properties": {}}, "known_limit": "Where our DFT code holds a lanthanide's 4f shell in the core, it uses pslibrary's PAW files with an added f projector. That projector was set by agreement with VASP, so a repeat in VASP isn't wholly independent.", "caveats": ["The potential feels no long-range field, and it sets where the ions near the interface end up, and so the interface's dipole. Melting eight pairs again in r²SCAN moved their mean barriers by up to 0.7 eV, and the standard errors leave that out.", "A stack has a gap if r²SCAN gives it over 0.3 eV at its one k-point. The others are averaged in, and the mean is unsound if they are the majority.", "The learned potential treated Ho as Y. DFT has Ho with its 4f shell in the core, so the edges leave out any 4f levels.", "By our own rule, a cell is partly crystallised if its cations' strongest Bragg peak is over half a perfect crystal's. Glassy ones have 0.15 to 0.4 of it, and some lie between.", "The hybrid's gaps of these glasses can miss those of real films by about 2 eV either way. Silica's is 9.9 eV against a measured 8.9 (Afanas'ev and Stesmans, 2000)."], "this_stack": {"electron_barrier_ev": 1.791, "hole_barrier_ev": 2.836, "r2scan_gap_at_one_k_point_ev": 1.152}, "mean_of_all_stacks": {"electron_barrier_ev": 1.825, "hole_barrier_ev": 2.802, "percent_with_a_gap": 90.0}, "partly_crystallised": false, "strongest_bragg_peak_of_the_cations": 0.242, "mean_atom_of_the_channel_faces": {"bonds_to_insulator_anions": 2.0, "bonds_to_insulator_cations": 0.0, "bonds_along_the_face": 0.0, "share_with_under_four_bonds": 0.0}, "largest_force_left_ev_angstrom": 0.053, "quench_ps": 13.8, "structure_from_learned_potential": {"lattice_angstrom": [[10.99, 0.0, 0.0], [0.0, 10.99, 0.0], [0.0, 0.0, 32.278]], "sites_fractional": [["Si", 0.0101, 0.0318, 0.4211], ["Si", 0.2219, 0.2296, 0.4294], ["Si", 0.9696, 0.4909, 0.426], ["Si", 0.2728, 0.7704, 0.4264], ["Si", 0.4708, 0.9802, 0.4246], ["Si", 0.7751, 0.2727, 0.4273], ["Si", 0.523, 0.5318, 0.4313], ["Si", 0.7359, 0.7332, 0.4301], ["Ge", 0.1212, 0.3788, 0.3864], ["Si", 0.3692, 0.13, 0.3857], ["Ge", 0.121, 0.8741, 0.3862], ["Si", 0.384, 0.6329, 0.3849], ["Ge", 0.6215, 0.3783, 0.3883], ["Si", 0.8754, 0.139, 0.3799], ["Ge", 0.6228, 0.873, 0.3855], ["Si", 0.8695, 0.6309, 0.3837], ["Si", 0.0035, 0.2569, 0.3391], ["Ge", 0.2487, 0.0008, 0.3412], ["Si", 0.9995, 0.75, 0.3416], ["Ge", 0.2538, 0.5036, 0.3428], ["Si", 0.499, 0.2509, 0.3431], ["Ge", 0.7498, 0.0017, 0.3411], ["Si", 0.5028, 0.7507, 0.3399], ["Ge", 0.7475, 0.4998, 0.341], ["Si", 0.1236, 0.1264, 0.2979], ["Si", 0.3764, 0.3736, 0.2979], ["Si", 0.1236, 0.6264, 0.2979], ["Si", 0.3764, 0.8736, 0.2979], ["Si", 0.6236, 0.1264, 0.2979], ["Si", 0.8764, 0.3736, 0.2979], ["Si", 0.6236, 0.6264, 0.2979], ["Si", 0.8764, 0.8736, 0.2979], ["Si", 0.9986, 0.0014, 0.2563], ["Si", 0.2514, 0.2486, 0.2563], ["Si", 0.9986, 0.5014, 0.2563], ["Si", 0.2514, 0.7486, 0.2563], ["Si", 0.4986, 0.0014, 0.2563], ["Si", 0.7514, 0.2486, 0.2563], ["Si", 0.4986, 0.5014, 0.2563], ["Si", 0.7514, 0.7486, 0.2563], ["Ge", 0.1236, 0.3736, 0.2137], ["Si", 0.3764, 0.1264, 0.2137], ["Ge", 0.1236, 0.8736, 0.2137], ["Si", 0.3764, 0.6264, 0.2137], ["Ge", 0.6236, 0.3736, 0.2137], ["Si", 0.8764, 0.1264, 0.2137], ["Ge", 0.6236, 0.8736, 0.2137], ["Si", 0.8764, 0.6264, 0.2137], ["Si", 0.9986, 0.2486, 0.1702], ["Ge", 0.2514, 0.0014, 0.1702], ["Si", 0.9986, 0.7486, 0.1702], ["Ge", 0.2514, 0.5014, 0.1702], ["Si", 0.4986, 0.2486, 0.1702], ["Ge", 0.7514, 0.0014, 0.1702], ["Si", 0.4986, 0.7486, 0.1702], ["Ge", 0.7514, 0.5014, 0.1702], ["Si", 0.1236, 0.1264, 0.1277], ["Si", 0.3764, 0.3736, 0.1277], ["Si", 0.1236, 0.6264, 0.1277], ["Si", 0.3764, 0.8736, 0.1277], ["Si", 0.6236, 0.1264, 0.1277], ["Si", 0.8764, 0.3736, 0.1277], ["Si", 0.6236, 0.6264, 0.1277], ["Si", 0.8764, 0.8736, 0.1277], ["Si", 0.0007, 0.9974, 0.0863], ["Si", 0.2569, 0.2498, 0.0847], ["Si", 0.0047, 0.4938, 0.0872], ["Si", 0.2568, 0.746, 0.0849], ["Si", 0.5037, 0.9961, 0.0854], ["Si", 0.7555, 0.2454, 0.0864], ["Si", 0.4944, 0.5021, 0.086], ["Si", 0.7544, 0.7504, 0.0849], ["Ge", 0.1254, 0.3717, 0.0412], ["Si", 0.3922, 0.1294, 0.0436], ["Ge", 0.1257, 0.8696, 0.0446], ["Si", 0.3823, 0.6271, 0.0388], ["Ge", 0.62, 0.369, 0.0481], ["Si", 0.8833, 0.1233, 0.043], ["Ge", 0.6254, 0.8713, 0.0391], ["Si", 0.8887, 0.6235, 0.047], ["Si", 0.0276, 0.2192, 0.9997], ["Ge", 0.2443, 0.0169, 0.0055], ["Si", 0.0148, 0.7327, 0.002], ["Ge", 0.2254, 0.525, 0.996], ["Si", 0.5284, 0.2379, 0.9994], ["Ge", 0.743, 0.0213, 0.9957], ["Si", 0.5372, 0.7161, 0.9957], ["Ge", 0.7451, 0.5049, 0.0094], ["Mg", 0.1998, 0.3229, 0.7419], ["O", 0.5712, 0.6417, 0.8119], ["O", 0.9672, 0.8118, 0.7822], ["Mg", 0.1875, 0.9467, 0.9091], ["O", 0.076, 0.8737, 0.6137], ["O", 0.7905, 0.7898, 0.4727], ["O", 0.3601, 0.5737, 0.871], ["Ho", 0.2981, 0.2254, 0.5423], ["O", 0.7438, 0.2766, 0.889], ["Mg", 0.0193, 0.0149, 0.648], ["O", 0.7887, 0.4321, 0.9637], ["Ho", 0.1572, 0.3105, 0.6492], ["Ho", 0.9608, 0.5481, 0.6894], ["O", 0.6385, 0.8464, 0.6927], ["O", 0.7232, 0.2182, 0.4709], ["O", 0.0129, 0.5457, 0.4707], ["Ho", 0.6689, 0.4448, 0.7157], ["O", 0.7188, 0.3005, 0.5838], ["O", 0.9728, 0.2724, 0.9571], ["Ho", 0.0328, 0.9696, 0.8236], ["O", 0.2249, 0.6938, 0.4654], ["Ho", 0.8498, 0.8306, 0.7273], ["Ho", 0.3205, 0.5903, 0.512], ["O", 0.7039, 0.8328, 0.7748], ["O", 0.4626, 0.9198, 0.7803], ["O", 0.8384, 0.0655, 0.5404], ["Ho", 0.2322, 0.2251, 0.8277], ["O", 0.2163, 0.9037, 0.789], ["Ho", 0.3404, 0.5675, 0.6957], ["Mg", 0.4321, 0.9023, 0.9281], ["O", 0.1358, 0.9756, 0.6952], ["O", 0.8065, 0.0401, 0.725], ["O", 0.0379, 0.1529, 0.7933], ["O", 0.119, 0.1222, 0.4392], ["O", 0.1545, 0.6659, 0.5483], ["O", 0.8622, 0.7034, 0.5661], ["Ho", 0.7894, 0.5041, 0.8993], ["Mg", 0.0793, 0.3843, 0.9241], ["Ho", 0.1766, 0.6588, 0.8922], ["Mg", 0.392, 0.0448, 0.6053], ["Ho", 0.2256, 0.8517, 0.5641], ["O", 0.2016, 0.4053, 0.7937], ["O", 0.0471, 0.3402, 0.7103], ["O", 0.5324, 0.3883, 0.7676], ["O", 0.3671, 0.8079, 0.7029], ["Ho", 0.7362, 0.0043, 0.4851], ["O", 0.777, 0.5093, 0.6581], ["Ho", 0.9278, 0.2016, 0.7412], ["Ho", 0.907, 0.2156, 0.5793], ["O", 0.4047, 0.3166, 0.8489], ["Ho", 0.5388, 0.2764, 0.6149], ["O", 0.3056, 0.1846, 0.7586], ["O", 0.1209, 0.6487, 0.9792], ["O", 0.6338, 0.6293, 0.4427], ["O", 0.9232, 0.3961, 0.5491], ["O", 0.6523, 0.1644, 0.9818], ["Ho", 0.6677, 0.0322, 0.6729], ["Mg", 0.4586, 0.9273, 0.5138], ["Ho", 0.0316, 0.4511, 0.8324], ["O", 0.5878, 0.5022, 0.8953], ["O", 0.6491, 0.1446, 0.8177], ["O", 0.812, 0.6144, 0.7397], ["O", 0.6105, 0.7372, 0.6158], ["Mg", 0.6983, 0.6813, 0.6657], ["O", 0.3692, 0.8792, 0.4431], ["Ho", 0.0697, 0.3756, 0.5082], ["O", 0.1278, 0.6508, 0.7094], ["Ho", 0.8218, 0.5099, 0.5908], ["O", 0.481, 0.296, 0.5477], ["O", 0.2491, 0.2883, 0.4744], ["O", 0.9278, 0.0046, 0.4614], ["Ho", 0.5217, 0.7451, 0.7503], ["O", 0.8229, 0.4821, 0.8309], ["Ho", 0.6367, 0.3603, 0.5193], ["O", 0.1213, 0.6261, 0.8297], ["O", 0.3169, 0.817, 0.8886], ["Ho", 0.6235, 0.7224, 0.5518], ["Ho", 0.3896, 0.4885, 0.8072], ["Ho", 0.6765, 0.3367, 0.8161], ["O", 0.5352, 0.0217, 0.4674], ["O", 0.4739, 0.4884, 0.4764], ["O", 0.5016, 0.7581, 0.9497], ["O", 0.4201, 0.7515, 0.5328], ["O", 0.1213, 0.3208, 0.8713], ["O", 0.5146, 0.0828, 0.7172], ["Ho", 0.4165, 0.4067, 0.9072], ["Ho", 0.193, 0.8035, 0.6643], ["O", 0.7824, 0.0082, 0.9424], ["Mg", 0.4754, 0.7975, 0.6513], ["O", 0.223, 0.4302, 0.5479], ["O", 0.0171, 0.1836, 0.6343], ["O", 0.0613, 0.84, 0.8884], ["O", 0.0474, 0.4733, 0.6298], ["Ho", 0.6326, 0.0189, 0.7692], ["O", 0.2948, 0.9667, 0.9568], ["O", 0.5697, 0.0774, 0.6144], ["O", 0.7537, 0.7017, 0.8795], ["O", 0.9997, 0.526, 0.898], ["O", 0.6298, 0.92, 0.5362], ["O", 0.7851, 0.3224, 0.7581], ["O", 0.8798, 0.3753, 0.4418], ["O", 0.8278, 0.984, 0.6273], ["O", 0.3065, 0.3709, 0.6962], ["O", 0.3396, 0.0228, 0.5459], ["Ho", 0.8723, 0.8441, 0.9079], ["O", 0.1302, 0.1207, 0.9859], ["O", 0.3241, 0.2144, 0.6127], ["O", 0.2375, 0.4704, 0.9437], ["O", 0.5302, 0.9564, 0.8812], ["O", 0.8539, 0.9784, 0.8577], ["O", 0.5781, 0.3046, 0.6795], ["O", 0.887, 0.7362, 0.6669], ["O", 0.5443, 0.6049, 0.698], ["Ho", 0.6959, 0.0795, 0.8785], ["Mg", 0.7921, 0.2613, 0.9472], ["Ho", 0.365, 0.937, 0.838], ["Ho", 0.158, 0.7204, 0.7729], ["Ho", 0.7786, 0.6737, 0.8074], ["Mg", 0.9041, 0.8169, 0.6125], ["O", 0.6438, 0.6176, 0.9884], ["O", 0.0765, 0.889, 0.5221], ["Ho", 0.315, 0.9957, 0.7345], ["Mg", 0.7099, 0.0083, 0.5805], ["O", 0.6663, 0.5306, 0.5485], ["Mg", 0.1698, 0.5526, 0.5944], ["Mg", 0.0087, 0.044, 0.5142], ["O", 0.4579, 0.2988, 0.9623], ["O", 0.9256, 0.7985, 0.9707], ["O", 0.0763, 0.1938, 0.5372], ["O", 0.3416, 0.8874, 0.6226], ["Ho", 0.9899, 0.7222, 0.5115], ["O", 0.2117, 0.0473, 0.8601], ["Ho", 0.5357, 0.6815, 0.8789], ["O", 0.3449, 0.631, 0.7627], ["O", 0.2787, 0.6296, 0.6353], ["Mg", 0.4533, 0.2595, 0.7245]]}, "structure_after_r2scan": {"lattice_angstrom": [[10.99, 0.0, 0.0], [0.0, 10.99, 0.0], [0.0, 0.0, 32.278]], "sites_fractional": [["Si", 0.0067, 0.032, 0.4204], ["Si", 0.2178, 0.2295, 0.4297], ["Si", 0.9664, 0.4899, 0.4263], ["Si", 0.2726, 0.7684, 0.4255], ["Si", 0.4693, 0.9796, 0.4245], ["Si", 0.772, 0.2725, 0.4269], ["Si", 0.5202, 0.5321, 0.4297], ["Si", 0.7321, 0.7337, 0.4296], ["Ge", 0.1189, 0.3792, 0.387], ["Si", 0.368, 0.1312, 0.3866], ["Ge", 0.1175, 0.8723, 0.3868], ["Si", 0.3825, 0.6328, 0.3838], ["Ge", 0.6193, 0.378, 0.388], ["Si", 0.8738, 0.14, 0.3795], ["Ge", 0.6213, 0.8745, 0.3853], ["Si", 0.8681, 0.6312, 0.3841], ["Si", 0.0031, 0.2572, 0.3389], ["Ge", 0.248, 0.0002, 0.3417], ["Si", 0.9983, 0.7488, 0.3413], ["Ge", 0.2526, 0.5025, 0.3423], ["Si", 0.4976, 0.2498, 0.3428], ["Ge", 0.7498, 0.0018, 0.3407], ["Si", 0.5027, 0.7504, 0.3394], ["Ge", 0.7474, 0.4997, 0.341], ["Si", 0.1236, 0.1264, 0.2979], ["Si", 0.3764, 0.3736, 0.2979], ["Si", 0.1236, 0.6264, 0.2979], ["Si", 0.3764, 0.8736, 0.2979], ["Si", 0.6236, 0.1264, 0.2979], ["Si", 0.8764, 0.3736, 0.2979], ["Si", 0.6236, 0.6264, 0.2979], ["Si", 0.8764, 0.8736, 0.2979], ["Si", 0.9986, 0.0014, 0.2563], ["Si", 0.2514, 0.2486, 0.2563], ["Si", 0.9986, 0.5014, 0.2563], ["Si", 0.2514, 0.7486, 0.2563], ["Si", 0.4986, 0.0014, 0.2563], ["Si", 0.7514, 0.2486, 0.2563], ["Si", 0.4986, 0.5014, 0.2563], ["Si", 0.7514, 0.7486, 0.2563], ["Ge", 0.1236, 0.3736, 0.2137], ["Si", 0.3764, 0.1264, 0.2137], ["Ge", 0.1236, 0.8736, 0.2137], ["Si", 0.3764, 0.6264, 0.2137], ["Ge", 0.6236, 0.3736, 0.2137], ["Si", 0.8764, 0.1264, 0.2137], ["Ge", 0.6236, 0.8736, 0.2137], ["Si", 0.8764, 0.6264, 0.2137], ["Si", 0.9986, 0.2486, 0.1702], ["Ge", 0.2514, 0.0014, 0.1702], ["Si", 0.9986, 0.7486, 0.1702], ["Ge", 0.2514, 0.5014, 0.1702], ["Si", 0.4986, 0.2486, 0.1702], ["Ge", 0.7514, 0.0014, 0.1702], ["Si", 0.4986, 0.7486, 0.1702], ["Ge", 0.7514, 0.5014, 0.1702], ["Si", 0.1236, 0.1264, 0.1277], ["Si", 0.3764, 0.3736, 0.1277], ["Si", 0.1236, 0.6264, 0.1277], ["Si", 0.3764, 0.8736, 0.1277], ["Si", 0.6236, 0.1264, 0.1277], ["Si", 0.8764, 0.3736, 0.1277], ["Si", 0.6236, 0.6264, 0.1277], ["Si", 0.8764, 0.8736, 0.1277], ["Si", 0.0002, 0.9971, 0.0861], ["Si", 0.2555, 0.2506, 0.0843], ["Si", 0.0022, 0.4957, 0.0869], ["Si", 0.2556, 0.7466, 0.0843], ["Si", 0.502, 0.9966, 0.085], ["Si", 0.7537, 0.2458, 0.0861], ["Si", 0.494, 0.502, 0.0856], ["Si", 0.7526, 0.7511, 0.0844], ["Ge", 0.1205, 0.3707, 0.0409], ["Si", 0.3885, 0.1281, 0.0427], ["Ge", 0.1239, 0.8697, 0.0436], ["Si", 0.3794, 0.6249, 0.0377], ["Ge", 0.619, 0.3695, 0.0469], ["Si", 0.8789, 0.1205, 0.0425], ["Ge", 0.6209, 0.8701, 0.038], ["Si", 0.8853, 0.6238, 0.0458], ["Si", 0.0219, 0.2173, 0.9999], ["Ge", 0.2409, 0.0165, 0.004], ["Si", 0.0124, 0.7329, 0.001], ["Ge", 0.2204, 0.5225, 0.9954], ["Si", 0.5249, 0.2369, 0.999], ["Ge", 0.7382, 0.0174, 0.9948], ["Si", 0.5328, 0.7144, 0.9943], ["Ge", 0.7425, 0.5058, 0.0077], ["Mg", 0.1857, 0.2998, 0.7429], ["O", 0.5583, 0.6288, 0.8112], ["O", 0.9596, 0.8035, 0.781], ["Mg", 0.1777, 0.9353, 0.9076], ["O", 0.0648, 0.8619, 0.6126], ["O", 0.7867, 0.7896, 0.4726], ["O", 0.3486, 0.5645, 0.8696], ["Ho", 0.2885, 0.2188, 0.5435], ["O", 0.7358, 0.2704, 0.8888], ["Mg", 0.0072, 0.007, 0.6456], ["O", 0.7826, 0.4319, 0.9616], ["Ho", 0.1473, 0.2953, 0.6513], ["Ho", 0.949, 0.5427, 0.6875], ["O", 0.6404, 0.8259, 0.6962], ["O", 0.7173, 0.2173, 0.4702], ["O", 0.0086, 0.5452, 0.4713], ["Ho", 0.6544, 0.4349, 0.7139], ["O", 0.71, 0.3057, 0.5798], ["O", 0.9646, 0.2688, 0.9572], ["Ho", 0.024, 0.9578, 0.8227], ["O", 0.2313, 0.6895, 0.4649], ["Ho", 0.8349, 0.8159, 0.7279], ["Ho", 0.32, 0.5895, 0.5122], ["O", 0.6917, 0.8229, 0.7765], ["O", 0.4517, 0.908, 0.7788], ["O", 0.8322, 0.0675, 0.54], ["Ho", 0.2193, 0.2167, 0.8287], ["O", 0.207, 0.8923, 0.7881], ["Ho", 0.321, 0.5537, 0.698], ["Mg", 0.4259, 0.8999, 0.9262], ["O", 0.1294, 0.9701, 0.693], ["O", 0.7908, 0.026, 0.7241], ["O", 0.0246, 0.1407, 0.7932], ["O", 0.1177, 0.1192, 0.4385], ["O", 0.1489, 0.6593, 0.5486], ["O", 0.8441, 0.6969, 0.566], ["Ho", 0.7749, 0.4939, 0.8968], ["Mg", 0.0687, 0.3822, 0.9241], ["Ho", 0.1659, 0.651, 0.8902], ["Mg", 0.3847, 0.034, 0.6058], ["Ho", 0.212, 0.8473, 0.5635], ["O", 0.1881, 0.3927, 0.793], ["O", 0.0365, 0.3062, 0.7096], ["O", 0.5214, 0.3789, 0.7669], ["O", 0.3539, 0.7966, 0.7018], ["Ho", 0.7322, 0.0023, 0.4852], ["O", 0.7669, 0.5009, 0.6564], ["Ho", 0.9116, 0.1852, 0.7419], ["Ho", 0.9025, 0.2215, 0.5761], ["O", 0.3888, 0.3087, 0.8487], ["Ho", 0.5311, 0.2654, 0.6133], ["O", 0.2975, 0.1679, 0.7606], ["O", 0.1183, 0.6473, 0.9785], ["O", 0.6292, 0.6303, 0.442], ["O", 0.9321, 0.4082, 0.5538], ["O", 0.6486, 0.1616, 0.9816], ["Ho", 0.6538, 0.0051, 0.6726], ["Mg", 0.4539, 0.9257, 0.5147], ["Ho", 0.021, 0.4438, 0.8325], ["O", 0.5737, 0.4949, 0.8954], ["O", 0.6502, 0.1356, 0.8155], ["O", 0.7947, 0.6061, 0.7389], ["O", 0.5944, 0.7198, 0.6149], ["Mg", 0.6808, 0.67, 0.6659], ["O", 0.3668, 0.8787, 0.4418], ["Ho", 0.0727, 0.3825, 0.5101], ["O", 0.1194, 0.6407, 0.7087], ["Ho", 0.7932, 0.5007, 0.588], ["O", 0.4713, 0.285, 0.5464], ["O", 0.2433, 0.286, 0.4753], ["O", 0.9214, 0.0075, 0.4604], ["Ho", 0.5093, 0.734, 0.7484], ["O", 0.8124, 0.4697, 0.8293], ["Ho", 0.6152, 0.3576, 0.5149], ["O", 0.1143, 0.6151, 0.8283], ["O", 0.3109, 0.8089, 0.8865], ["Ho", 0.6181, 0.7205, 0.551], ["Ho", 0.3764, 0.4779, 0.8068], ["Ho", 0.6683, 0.3272, 0.8123], ["O", 0.533, 0.0185, 0.4679], ["O", 0.4694, 0.4851, 0.4746], ["O", 0.4954, 0.7546, 0.9479], ["O", 0.4169, 0.7482, 0.5333], ["O", 0.1109, 0.3161, 0.8714], ["O", 0.5057, 0.07, 0.7159], ["Ho", 0.4036, 0.3997, 0.9064], ["Ho", 0.1791, 0.7971, 0.6648], ["O", 0.7686, 0.9946, 0.9412], ["Mg", 0.4344, 0.7486, 0.642], ["O", 0.2263, 0.4273, 0.5488], ["O", 0.0093, 0.1734, 0.6285], ["O", 0.0519, 0.8284, 0.886], ["O", 0.0639, 0.4669, 0.6359], ["Ho", 0.6217, 0.0066, 0.7687], ["O", 0.2864, 0.9641, 0.9547], ["O", 0.5642, 0.0708, 0.6139], ["O", 0.7412, 0.6905, 0.8779], ["O", 0.9886, 0.5213, 0.8962], ["O", 0.627, 0.9165, 0.5363], ["O", 0.7721, 0.3131, 0.7551], ["O", 0.8752, 0.3757, 0.4415], ["O", 0.8158, 0.9673, 0.628], ["O", 0.2927, 0.3572, 0.6982], ["O", 0.3291, 0.017, 0.5459], ["Ho", 0.8622, 0.833, 0.9061], ["O", 0.1269, 0.1219, 0.9857], ["O", 0.3199, 0.206, 0.6123], ["O", 0.2295, 0.4669, 0.9429], ["O", 0.5185, 0.9612, 0.8789], ["O", 0.8473, 0.9693, 0.8579], ["O", 0.5602, 0.3024, 0.6776], ["O", 0.8843, 0.7232, 0.6674], ["O", 0.5262, 0.5911, 0.6971], ["Ho", 0.6906, 0.0742, 0.8772], ["Mg", 0.7839, 0.2593, 0.9472], ["Ho", 0.3551, 0.9307, 0.8366], ["Ho", 0.1469, 0.712, 0.7723], ["Ho", 0.759, 0.6609, 0.807], ["Mg", 0.8931, 0.8042, 0.6134], ["O", 0.6423, 0.6192, 0.9866], ["O", 0.0613, 0.8824, 0.522], ["Ho", 0.3068, 0.9825, 0.7342], ["Mg", 0.7071, 0.0063, 0.5804], ["O", 0.6506, 0.5279, 0.5431], ["Mg", 0.1737, 0.5447, 0.5957], ["Mg", 0.0023, 0.0421, 0.5133], ["O", 0.4555, 0.2955, 0.9609], ["O", 0.9282, 0.7989, 0.9681], ["O", 0.0672, 0.1969, 0.5347], ["O", 0.3237, 0.878, 0.621], ["Ho", 0.977, 0.7136, 0.5143], ["O", 0.2, 0.0369, 0.8586], ["Ho", 0.5212, 0.6708, 0.878], ["O", 0.333, 0.6211, 0.7625], ["O", 0.2899, 0.6276, 0.6352], ["Mg", 0.4414, 0.2486, 0.7238]]}, "definitions": "The barrier for holes is the channel's valence edge less the insulator's, and that for electrons is the insulator's conduction edge less the channel's. By our own rule, the glass's valence edge passes over one filled level for every 20 anions, which in oxides usually puts it 0.2 to 0.7 eV under the highest, and with nitrogen can put it further. Its conduction edge passes over up to as many empty levels that are spread over fewer than ten atoms.", "run_times": ["r²SCAN and HSE06 on the channel's crystal in our DFT code (8 atoms): 120 s on 16 vCPUs (Intel Xeon).", "melt, quench and vibrations of the glass with PET-MAD, 6 runs (101 atoms): 1,040 to 2,885 s each on 4 vCPUs (AMD EPYC, Intel Xeon).", "r²SCAN relaxation of the glass in our DFT code, 6 runs (101 atoms): 132 to 506 s each on 16 vCPUs (AMD EPYC, Intel Xeon).", "levels of the glass in our DFT code, once with HSE06 and twice with dielectric-dependent PBE0, 6 runs (101 atoms): 210 to 585 s each on 16 vCPUs (AMD EPYC, Intel Xeon).", "melt and quench of the insulator on the channel with PET-MAD, 10 runs (224 atoms): 573 to 1,198 s each on 16 vCPUs (AMD EPYC, Intel Xeon).", "r²SCAN relaxation of the stack in our DFT code, 10 runs (224 atoms): 198 to 534 s each on 16 vCPUs (AMD EPYC, Intel Xeon)."]}